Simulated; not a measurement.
{"formula": "LaNiPdSnSb", "space_group": "P4/nmm", "property": "Mössbauer parameters", "of": {"nucleus": "121Sb"}, "method": {"name": "r²SCAN", "program": "dft", "known_error": "In our tests its isomer shifts missed 16 measured ones by 0.5 mm/s on average, and its quadrupole couplings missed 83 measured ones of various elements, three of them Sb's, by 10% in the median."}, "notes": ["The parameters are for atoms at rest. Velocities are for the γ ray of 37.13 keV. The coupling is eQVzz, for the ground level's tabulated quadrupole moment Q of −543 mb (Stone, IAEA, INDC(NDS)-0833, 2021).", "The isomer shift is against InSb, from the density at the nucleus by a straight line that is fitted to the measured shifts of 16 sites. In our tests that line put InSb itself at +0.47 mm/s, and not at zero. How well it ranks similar crystals hasn't been tested.", "Spin–orbit coupling is left out, which can move the gradients at and beside Sn and Sb. In our tests it moved some heavy elements' by next to nothing, and Bi's in Bi₂Se₃ by over half."], "structure": {"origin_choice": 2, "cell": {"a": 4.509, "c": 10.445}, "sites": [["La", "2c", 0.25, 0.25, 0.2478], ["Ni", "2c", 0.25, 0.25, 0.6202], ["Pd", "2a", 0.75, 0.25, 0], ["Sn", "2b", 0.75, 0.25, 0.5], ["Sb", "2c", 0.25, 0.25, 0.8579]], "relaxed_in": "r²SCAN", "starting_structure": "a calculated one from the Open Quantum Materials Database"}, "values": {"sites": {"Sb": {"isomer_shift_mm_per_s": 1.83, "quadrupole_coupling_mm_per_s": -1.08, "Vzz_1e21_V_per_m2": 2.46, "asymmetry": 0, "Vzz_axis": "along c (towards a neighbouring Ni)"}}}, "ground_state": {"method": "r²SCAN", "program": "dft", "energy_above_hull_meV_per_atom": 9, "magnetic_order": "none"}, "notes_on_the_results": {"notes": ["By Löwdin's projections, Sb's valence shell holds 1.52 s and 3.62 p electrons, of which the p orbital along the axis of Vzz holds 1.18 electrons, and the two across it 1.22 each on average. These counts move charge from anions to cations, so they compare only between sites with like neighbours, and to about 0.03 electron. In our tests an imbalance of under 0.2 electron followed the gradient poorly. In a few test crystals an s electron was worth about −19 mm/s of shift, and a p electron +1."]}, "run_times": {"this_property": ["r²SCAN single point with electric field gradients (10 atoms, 1,960 k-points): 23 s on 16 vCPUs (AMD EPYC).", "r²SCAN single point with electric field gradients (10 atoms, 864 k-points): 35 s on 4 vCPUs (AMD EPYC).", "r²SCAN single point (10 atoms, 432 k-points): 33 s on 4 vCPUs (AMD EPYC).", "Together these used 11 vCPU-minutes."]}}